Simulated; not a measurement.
{"material": "Ni₂In₃ on Ge(110)", "family": "metallic compounds on silicon and germanium", "design": {"semiconductor": "Ge", "face": "(110)", "contact": "Ni2In3"}, "name": "Ni₂In₃ on Ge(110)", "semiconductor": "Ge", "semiconductor_face": "(110)", "contact": "Ni2In3", "contact_structure": "relaxed from COD 1538148", "contact_space_group": "P-3m1", "spin": "none, so any magnetic order is left out", "terminating_element": null, "segregated_element": null, "method": "Periodic cells of alternating semiconductor and contact, each with two interfaces and its own orientation of the contact, which takes the strain. The learned potential PET-MAD chose each cell's endings and arrangement. Our DFT code then relaxed all but the semiconductor's middle in r²SCAN (PAW, 480 eV). A barrier joins r²SCAN's Fermi level to the bulk's HSE06 band edges through the electrostatic potential in that middle, with spin–orbit coupling in the valence edge. It and the interface energy are means of the cell's two interfaces. The interface energy is against the bulk semiconductor and the strained contact, whose strain energy is the learned potential's, at the chemical potentials given, which are in the middle of any range that is left free, and against the pure element for any added atoms. That with no reservoir has each cell at the potentials that favour it least, of those that the two crystals allow. A relaxation has settled once its forces are under 0.12 eV/Å and the next step promises under 0.03 eV, or once they are under 0.35 eV/Å and two steps have gained under 0.03 eV.", "check_against_measurements": {"summary": "This method failed its comparison with measurements on such contacts. Against published barriers of 12 compound contacts on Si and Ge, half of them sputtered nitrides and most with one reading, it was 0.30 eV off (root mean square). The difference between two contacts was 0.36 eV off, which is worse than the 0.26 eV of predicting none, and had the right sign in only 7 of 18 pairs that differ by 0.2 eV or more. Three of the nitrides, including the worst miss, had an amorphous layer at the interface, which the calculation lacks, but it fails without them too. SiGe and interface energies are unchecked. So these values are this method's, and aren't known to be a real contact's.", "properties": {}}, "known_limit": "In the comparison with measurements, six of the seven contacts on Ge whose electron barriers were calculated under 0.35 eV measure 0.49 to 0.60 eV. So a low calculated electron barrier on Ge, or a high one for holes, is probably not a real contact's.", "notes": ["every interface is clean and at 0 K; the search lets the outer 3 to 4 Å of each crystal mix, which for a reactive metal can take up most or all of the contact, as that may be only 11 Å thick", "the search is short and can miss the lowest arrangement, and the barriers have no image lowering or band bending", "the k-mesh is shifted to leave out the zone's centre, so states at a band's very edge aren't sampled; a negative barrier means that the Fermi level lies in the band, and its size is rough", "VASP supplied the band edges' small steps from the k-mesh to the true extrema, and the spin–orbit shift"], "caution": "Some of these results are doubtful; see the notes after them.", "electron_barrier_eV": 0.68, "hole_barrier_eV": -0.03, "hse06_band_gap_eV": 0.65, "interface_energy_J_per_m2": 0.82, "interface_energy_with_no_reservoir_J_per_m2": 0.88, "values_are": "means over the cells", "cells_without_a_result": 0, "barrier_standard_error_eV": 0.08, "barrier_standard_error_is": "from the 0.14 eV by which such a contact's cells usually scatter", "chemical_potentials_against_the_elements_eV": {"Ge": 0.0, "Ni": -0.28, "In": -0.19}, "cells": [{"contact_face": "(10-10)", "contact_strains_percent": [1.4, -3.1], "area_angstrom2": 91.1, "formula": "Ge100In48Ni31", "electron_barrier_eV": 0.63, "hole_barrier_eV": 0.02, "interface_energy_J_per_m2": 0.83, "k_mesh": [4, 2, 1], "largest_force_eV_per_angstrom": 0.078, "relaxation_settled": true, "thickest_mixed_layer_angstrom": 1.5, "contact_atoms": 79, "contact_atoms_over_3.6_angstrom_from_the_semiconductors": 51, "structure_from_the_learned_potential": {"lattice_angstrom": [[4.013, 5.676, 0.0], [-12.04, 5.676, 0.0], [-5.55, 2.494, 40.646]], "species": ["In", "In", "In", "In", "Ni", "Ni", "Ni", "Ni", "In", "In", "In", "Ni", "Ni", "Ni", "In", "Ni", "In", "In", "In", "In", "Ge", "Ge", "Ge", "Ge", "Ge", "Ge", "Ge", "Ge", "Ge", "Ge", "Ge", "Ge", "Ge", "Ge", "Ge", "Ge", "Ge", "Ge", "Ge", "Ge", "Ge", "Ge", "Ge", "Ge", "Ge", "Ge", "Ge", "Ge", "Ge", "Ge", "Ge", "Ge", "Ge", "Ge", "Ge", "Ge", "Ge", "Ge", "Ge", "Ge", "Ge", "Ge", "Ge", "Ge", "Ge", "Ge", "Ge", "Ge", "Ge", "Ge", "Ge", "Ge", "Ge", "Ge", "Ge", "Ge", "Ge", "Ge", "Ge", "Ge", "Ge", "Ge", "Ge", "Ge", "Ge", "Ge", "Ge", "Ge", "Ge", "Ge", "Ge", "Ge", "Ge", "Ge", "Ge", "Ge", "Ge", "Ge", "Ge", "Ge", "Ge", "Ge", "Ge", "Ge", "Ge", "Ge", "Ge", "Ge", "Ge", "Ge", "Ge", "Ge", "Ge", "Ge", "Ge", "Ge", "Ge", "Ge", "In", "Ge", "In", "Ni", "In", "Ni", "Ni", "In", "Ge", "Ni", "Ni", "Ni", "In", "In", "In", "Ni", "In", "In", "In", "In", "In", "In", "In", "In", "In", "Ni", "Ni", "Ni", "Ni", "Ni", "Ni", "Ni", "Ni", "In", "In", "In", "In", "In", "In", "In", "In", "In", "In", "In", "In", "Ni", "Ni", "Ni", "Ni", "Ni", "Ni", "Ni", "Ni", "In", "In", "In", "In", "In", "In", "In", "In"], "cartesian_positions_angstrom": [[-4.964, 6.166, -15.379], [-10.016, 4.803, -15.378], [1.064, 3.425, -15.362], [-3.99, 1.988, -15.289], [-1.528, 2.664, -15.231], [-2.487, 6.948, -15.247], [-7.553, 5.493, -15.253], [-8.503, 9.794, -15.189], [-6.994, 7.841, -14.188], [-0.975, 5.104, -14.093], [0.071, 0.925, -14.07], [-9.46, 7.222, -14.07], [-4.458, 8.579, -14.037], [-3.427, 4.384, -13.979], [-6.018, 3.721, -13.985], [1.637, 5.774, -13.956], [-3.262, 6.749, -12.712], [-8.332, 5.254, -12.696], [-2.183, 2.426, -12.578], [-8.416, 9.867, -12.396], [0.701, 4.606, -12.081], [1.628, 2.322, -12.087], [-5.718, 8.656, -11.993], [-4.346, 4.045, -11.83], [-1.934, 7.136, -10.294], [-7.972, 5.766, -10.114], [-1.936, 1.491, -10.051], [-8.073, 11.25, -10.049], [0.086, 5.728, -9.998], [-5.943, 7.176, -10.014], [-10.089, 6.998, -9.908], [-3.989, 5.643, -9.951], [-2.019, 8.447, -8.128], [-7.983, 4.292, -8.095], [-1.999, 2.855, -8.023], [-0.008, 4.277, -8.021], [1.978, 2.845, -7.999], [-8.046, 9.91, -8.014], [-5.994, 8.559, -8.001], [-4.037, 4.21, -7.976], [-6.02, 7.095, -6.02], [-2.007, 7.095, -6.02], [-10.033, 7.095, -6.02], [-2.007, 1.419, -6.02], [-8.027, 5.676, -6.02], [-4.013, 5.676, -6.02], [0.0, 0.0, -6.02], [0.0, 5.676, -6.02], [-8.027, 4.257, -4.013], [-4.013, 4.257, -4.013], [-8.027, 9.932, -4.013], [0.0, 4.257, -4.013], [-6.02, 8.514, -4.013], [-6.02, 2.838, -4.013], [2.007, 2.838, -4.013], [-2.007, 2.838, -4.013], [-6.02, 7.095, -2.007], [-2.007, 7.095, -2.007], [-10.033, 7.095, -2.007], [-2.007, 1.419, -2.007], [-8.027, 5.676, -2.007], [-4.013, 5.676, -2.007], [0.0, 0.0, -2.007], [0.0, 5.676, -2.007], [-8.027, 4.257, 0.0], [-4.013, 4.257, 0.0], [-8.027, 9.932, 0.0], [0.0, 4.257, 0.0], [-6.02, 8.514, 0.0], [-6.02, 2.838, 0.0], [2.007, 2.838, 0.0], [-2.007, 2.838, 0.0], [-6.02, 7.095, 2.007], [-2.007, 7.095, 2.007], [-10.033, 7.095, 2.007], [-2.007, 1.419, 2.007], [-8.027, 5.676, 2.007], [-4.013, 5.676, 2.007], [0.0, 0.0, 2.007], [0.0, 5.676, 2.007], [-8.027, 4.257, 4.013], [-4.013, 4.257, 4.013], [-8.027, 9.932, 4.013], [0.0, 4.257, 4.013], [-6.02, 8.514, 4.013], [-6.02, 2.838, 4.013], [2.007, 2.838, 4.013], [-2.007, 2.838, 4.013], [-6.02, 7.095, 6.02], [-2.007, 7.095, 6.02], [-10.033, 7.095, 6.02], [-2.007, 1.419, 6.02], [-8.027, 5.676, 6.02], [-4.013, 5.676, 6.02], [0.0, 0.0, 6.02], [0.0, 5.676, 6.02], [-6.008, 2.865, 7.982], [-0.017, 4.229, 8.001], [2.01, 2.845, 7.987], [-8.029, 9.935, 8.018], [-6.005, 8.533, 8.012], [-8.01, 4.289, 8.082], [-3.997, 4.296, 8.101], [-2.029, 2.795, 8.127], [-2.04, 7.103, 9.974], [-10.044, 7.084, 9.95], [-0.046, 5.629, 10.005], [4.002, 5.662, 10.023], [-6.021, 7.129, 10.019], [-8.019, 5.716, 10.131], [-2.039, 1.38, 10.227], [-4.19, 5.519, 10.3], [-5.754, 3.35, 11.603], [-0.123, 4.035, 11.895], [-9.974, 8.491, 11.933], [-6.029, 8.623, 11.946], [-8.071, 10.072, 12.153], [-8.085, 4.437, 12.335], [-2.754, 6.239, 12.611], [-1.549, 2.017, 12.674], [-4.026, 3.576, 13.733], [-2.685, 8.65, 13.792], [-9.901, 6.592, 13.8], [-1.528, 4.283, 13.812], [3.495, 5.888, 13.912], [1.033, 5.133, 14.051], [-5.016, 7.912, 14.116], [-8.462, 4.623, 14.818], [-2.421, 1.899, 14.956], [-3.58, 6.187, 15.05], [-6.033, 5.375, 15.1], [-7.001, 9.704, 15.136], [-1.024, 6.841, 15.184], [-9.487, 9.056, 15.283], [0.084, 2.528, 15.265], [-8.293, 7.022, 16.314], [-2.287, 4.216, 16.362], [-3.251, 8.501, 16.423], [2.797, 5.696, 16.482], [-4.534, 5.85, 17.664], [-5.53, 10.129, 17.699], [1.511, 3.029, 17.765], [0.486, 7.287, 17.69], [-7.066, 5.164, 17.655], [-8.03, 9.368, 17.675], [-1.047, 2.332, 17.736], [-2.049, 6.551, 17.67], [-3.976, 8.297, 18.936], [-8.973, 6.864, 18.937], [2.047, 5.463, 18.982], [-2.971, 4.031, 18.927], [-6.498, 7.557, 18.943], [-11.513, 6.156, 19.0], [-0.492, 4.745, 18.963], [-5.505, 3.32, 18.967], [-8.741, 9.2, 20.235], [-1.761, 2.114, 20.25], [-2.769, 6.364, 20.214], [-7.769, 4.945, 20.233], [-5.034, 8.007, 21.49], [-10.036, 6.574, 21.513], [0.993, 5.152, 21.5], [-4.031, 3.745, 21.486], [-7.549, 7.269, 21.52], [3.483, 5.852, 21.521], [-1.541, 4.45, 21.515], [-2.544, 8.694, 21.518], [-8.483, 4.748, 22.79], [-9.48, 9.0, 22.767], [-2.467, 1.912, 22.773], [-3.476, 6.188, 22.747], [-6.994, 9.704, 22.808], [0.014, 2.611, 22.774], [-0.991, 6.87, 22.77], [-6.0, 5.447, 22.79], [2.765, 5.654, 24.058], [-2.281, 4.254, 24.028], [-3.257, 8.502, 24.074], [-8.261, 7.074, 24.06]]}, "structure_relaxed_in_r2scan": {"lattice_angstrom": [[4.013, 5.676, 0.0], [-12.04, 5.676, 0.0], [-5.589, 2.443, 40.664]], "species": ["In", "In", "In", "In", "Ni", "Ni", "Ni", "Ni", "In", "In", "In", "Ni", "Ni", "Ni", "In", "Ni", "In", "In", "In", "In", "Ge", "Ge", "Ge", "Ge", "Ge", "Ge", "Ge", "Ge", "Ge", "Ge", "Ge", "Ge", "Ge", "Ge", "Ge", "Ge", "Ge", "Ge", "Ge", "Ge", "Ge", "Ge", "Ge", "Ge", "Ge", "Ge", "Ge", "Ge", "Ge", "Ge", "Ge", "Ge", "Ge", "Ge", "Ge", "Ge", "Ge", "Ge", "Ge", "Ge", "Ge", "Ge", "Ge", "Ge", "Ge", "Ge", "Ge", "Ge", "Ge", "Ge", "Ge", "Ge", "Ge", "Ge", "Ge", "Ge", "Ge", "Ge", "Ge", "Ge", "Ge", "Ge", "Ge", "Ge", "Ge", "Ge", "Ge", "Ge", "Ge", "Ge", "Ge", "Ge", "Ge", "Ge", "Ge", "Ge", "Ge", "Ge", "Ge", "Ge", "Ge", "Ge", "Ge", "Ge", "Ge", "Ge", "Ge", "Ge", "Ge", "Ge", "Ge", "Ge", "Ge", "Ge", "Ge", "Ge", "Ge", "Ge", "In", "Ge", "In", "Ni", "In", "Ni", "Ni", "In", "Ge", "Ni", "Ni", "Ni", "In", "In", "In", "Ni", "In", "In", "In", "In", "In", "In", "In", "In", "In", "Ni", "Ni", "Ni", "Ni", "Ni", "Ni", "Ni", "Ni", "In", "In", "In", "In", "In", "In", "In", "In", "In", "In", "In", "In", "Ni", "Ni", "Ni", "Ni", "Ni", "Ni", "Ni", "Ni", "In", "In", "In", "In", "In", "In", "In", "In"], "cartesian_positions_angstrom": [[-4.943, 6.227, -15.354], [-9.999, 4.818, -15.377], [1.085, 3.438, -15.34], [-3.959, 2.021, -15.294], [-1.491, 2.702, -15.252], [-2.449, 6.993, -15.299], [-7.552, 5.547, -15.268], [-8.497, 9.827, -15.21], [-7.004, 7.893, -14.155], [-0.96, 5.146, -14.109], [0.056, 0.921, -14.094], [-9.464, 7.213, -14.069], [-4.446, 8.613, -14.047], [-3.388, 4.405, -13.966], [-5.999, 3.758, -14.031], [1.608, 5.783, -13.961], [-3.184, 6.814, -12.71], [-8.277, 5.282, -12.678], [-2.228, 2.429, -12.582], [-8.384, 9.916, -12.364], [0.758, 4.592, -12.062], [1.662, 2.33, -12.076], [-5.632, 8.632, -11.963], [-4.398, 4.175, -11.857], [-1.983, 7.065, -10.235], [-7.99, 5.754, -10.075], [-1.976, 1.506, -10.051], [-8.09, 11.278, -10.024], [0.065, 5.703, -9.986], [-5.958, 7.155, -9.98], [-10.1, 6.995, -9.887], [-4.017, 5.644, -9.88], [-2.029, 8.432, -8.112], [-7.988, 4.279, -8.074], [-2.001, 2.858, -8.014], [-0.002, 4.271, -8.007], [1.973, 2.839, -7.989], [-8.056, 9.91, -8.009], [-6.004, 8.564, -7.994], [-4.054, 4.183, -7.952], [-6.02, 7.095, -6.02], [-2.007, 7.095, -6.02], [-10.033, 7.095, -6.02], [-2.007, 1.419, -6.02], [-8.027, 5.676, -6.02], [-4.013, 5.676, -6.02], [0.0, 0.0, -6.02], [0.0, 5.676, -6.02], [-8.027, 4.257, -4.013], [-4.013, 4.257, -4.013], [-8.027, 9.932, -4.013], [0.0, 4.257, -4.013], [-6.02, 8.514, -4.013], [-6.02, 2.838, -4.013], [2.007, 2.838, -4.013], [-2.007, 2.838, -4.013], [-6.02, 7.095, -2.007], [-2.007, 7.095, -2.007], [-10.033, 7.095, -2.007], [-2.007, 1.419, -2.007], [-8.027, 5.676, -2.007], [-4.013, 5.676, -2.007], [0.0, 0.0, -2.007], [0.0, 5.676, -2.007], [-8.027, 4.257, 0.0], [-4.013, 4.257, 0.0], [-8.027, 9.932, 0.0], [0.0, 4.257, 0.0], [-6.02, 8.514, 0.0], [-6.02, 2.838, 0.0], [2.007, 2.838, 0.0], [-2.007, 2.838, 0.0], [-6.02, 7.095, 2.007], [-2.007, 7.095, 2.007], [-10.033, 7.095, 2.007], [-2.007, 1.419, 2.007], [-8.027, 5.676, 2.007], [-4.013, 5.676, 2.007], [0.0, 0.0, 2.007], [0.0, 5.676, 2.007], [-8.027, 4.257, 4.013], [-4.013, 4.257, 4.013], [-8.027, 9.932, 4.013], [0.0, 4.257, 4.013], [-6.02, 8.514, 4.013], [-6.02, 2.838, 4.013], [2.007, 2.838, 4.013], [-2.007, 2.838, 4.013], [-6.02, 7.095, 6.02], [-2.007, 7.095, 6.02], [-10.033, 7.095, 6.02], [-2.007, 1.419, 6.02], [-8.027, 5.676, 6.02], [-4.013, 5.676, 6.02], [0.0, 0.0, 6.02], [0.0, 5.676, 6.02], [-5.97, 2.903, 7.946], [0.005, 4.224, 7.995], [2.029, 2.836, 7.987], [-8.018, 9.938, 8.012], [-6.006, 8.539, 8.002], [-7.998, 4.277, 8.073], [-3.969, 4.311, 8.082], [-2.012, 2.808, 8.112], [-1.991, 7.105, 9.874], [-10.013, 7.071, 9.946], [-0.015, 5.628, 9.988], [4.029, 5.665, 10.012], [-5.993, 7.152, 10.007], [-7.966, 5.705, 10.115], [-2.017, 1.384, 10.197], [-4.049, 5.676, 10.169], [-5.774, 3.218, 11.64], [-0.133, 4.005, 11.86], [-9.94, 8.511, 11.913], [-6.016, 8.652, 11.938], [-8.053, 10.083, 12.134], [-8.067, 4.442, 12.345], [-2.842, 6.186, 12.596], [-1.564, 2.007, 12.652], [-4.032, 3.536, 13.699], [-2.735, 8.6, 13.81], [-9.935, 6.613, 13.79], [-1.54, 4.244, 13.794], [3.498, 5.883, 13.922], [1.039, 5.093, 14.03], [-5.078, 7.898, 14.126], [-8.496, 4.635, 14.777], [-2.429, 1.854, 14.94], [-3.63, 6.189, 15.067], [-6.051, 5.306, 15.096], [-7.026, 9.688, 15.122], [-1.051, 6.806, 15.143], [-9.512, 9.036, 15.327], [0.067, 2.521, 15.282], [-8.297, 7.001, 16.314], [-2.312, 4.199, 16.333], [-3.279, 8.495, 16.418], [2.784, 5.695, 16.478], [-4.558, 5.835, 17.662], [-5.546, 10.124, 17.687], [1.49, 3.014, 17.777], [0.461, 7.271, 17.669], [-7.088, 5.143, 17.684], [-8.051, 9.37, 17.685], [-1.083, 2.34, 17.754], [-2.076, 6.53, 17.657], [-3.99, 8.293, 18.945], [-8.99, 6.861, 18.952], [2.031, 5.443, 18.983], [-2.986, 4.014, 18.927], [-6.512, 7.556, 18.934], [-11.525, 6.14, 18.992], [-0.512, 4.739, 18.951], [-5.519, 3.306, 18.958], [-8.758, 9.186, 20.248], [-1.78, 2.101, 20.255], [-2.784, 6.356, 20.209], [-7.787, 4.937, 20.242], [-5.063, 7.988, 21.504], [-10.065, 6.564, 21.529], [0.968, 5.143, 21.517], [-4.058, 3.736, 21.498], [-7.58, 7.251, 21.534], [3.456, 5.833, 21.518], [-1.567, 4.442, 21.524], [-2.572, 8.677, 21.522], [-8.491, 4.743, 22.785], [-9.495, 8.991, 22.781], [-2.48, 1.907, 22.772], [-3.492, 6.168, 22.743], [-7.005, 9.694, 22.815], [-0.003, 2.602, 22.795], [-1.012, 6.862, 22.789], [-6.013, 5.434, 22.813], [2.742, 5.648, 24.067], [-2.3, 4.245, 24.05], [-3.299, 8.481, 24.079], [-8.286, 7.063, 24.083]]}}, {"contact_face": "(01-11)", "contact_strains_percent": [5.7, 0.7], "area_angstrom2": 91.1, "formula": "Ge102In39Ni25", "electron_barrier_eV": 0.68, "hole_barrier_eV": -0.03, "interface_energy_J_per_m2": 0.85, "rough_electron_barriers_at_the_semiconductors_upper_and_lower_faces_from_the_field_in_its_middle_eV": [0.58, 0.79], "k_mesh": [4, 2, 1], "largest_force_eV_per_angstrom": 0.055, "relaxation_settled": true, "thickest_mixed_layer_angstrom": 0.8, "contact_atoms": 64, "contact_atoms_over_3.6_angstrom_from_the_semiconductors": 39, "structure_from_the_learned_potential": {"lattice_angstrom": [[4.013, 5.676, 0.0], [-12.04, 5.676, 0.0], [4.466, -3.865, 38.875]], "species": ["Ni", "Ni", "Ni", "In", "In", "In", "Ni", "Ni", "Ni", "In", "In", "In", "In", "In", "In", "Ge", "Ge", "Ge", "Ge", "Ni", "Ge", "Ge", "Ge", "Ge", "Ge", "Ge", "Ge", "Ge", "Ge", "Ge", "Ge", "Ge", "Ge", "Ge", "Ge", "Ge", "Ge", "Ge", "Ge", "Ge", "Ge", "Ge", "Ge", "Ge", "Ge", "Ge", "Ge", "Ge", "Ge", "Ge", "Ge", "Ge", "Ge", "Ge", "Ge", "Ge", "Ge", "Ge", "Ge", "Ge", "Ge", "Ge", "Ge", "Ge", "Ge", "Ge", "Ge", "Ge", "Ge", "Ge", "Ge", "Ge", "Ge", "Ge", "Ge", "Ge", "Ge", "Ge", "Ge", "Ge", "Ge", "Ge", "Ge", "Ge", "Ge", "Ge", "Ge", "Ge", "Ge", "Ge", "Ge", "Ge", "Ge", "Ge", "Ge", "Ge", "Ge", "Ge", "Ge", "Ge", "Ge", "Ge", "Ge", "Ge", "Ge", "Ge", "Ge", "Ge", "Ge", "Ge", "Ge", "Ge", "Ge", "Ge", "Ge", "Ge", "Ge", "Ge", "In", "In", "In", "Ni", "Ni", "Ni", "In", "In", "In", "Ni", "Ni", "Ni", "In", "In", "In", "In", "In", "In", "Ni", "Ni", "Ni", "In", "In", "In", "Ni", "Ni", "Ni", "In", "In", "In", "In", "In", "In", "Ni", "Ni", "Ni", "In", "In", "In", "Ni", "Ni", "Ni", "In", "In", "In", "In", "In", "In"], "cartesian_positions_angstrom": [[-9.308, 7.019, -16.206], [-6.638, 3.258, -16.171], [0.042, 5.144, -16.108], [-4.194, 2.223, -15.74], [-6.85, 5.908, -15.677], [2.451, 3.943, -15.607], [-1.796, 0.956, -15.158], [-4.419, 4.846, -14.933], [-7.056, 8.48, -14.94], [-11.224, 5.559, -14.927], [-4.527, 7.493, -14.7], [-1.825, 3.732, -14.626], [-8.937, 7.038, -13.653], [-6.399, 3.647, -13.586], [0.26, 5.823, -13.577], [-1.009, 0.826, -13.002], [-3.779, 4.499, -12.577], [-6.338, 8.82, -12.559], [-8.428, 4.734, -12.297], [-2.251, 2.595, -12.145], [-0.704, 7.88, -12.078], [1.884, 2.865, -11.852], [-0.339, 3.896, -11.808], [-8.292, 10.156, -11.765], [-6.063, 7.246, -10.397], [-3.997, 5.786, -10.375], [-2.104, 1.42, -10.111], [-8.018, 5.701, -10.092], [-1.878, 7.067, -10.058], [-10.025, 7.107, -9.888], [-0.017, 5.487, -9.896], [-0.036, 0.1, -9.76], [-4.023, 4.379, -8.18], [-5.982, 8.458, -8.147], [-5.981, 2.86, -8.07], [-8.002, 4.263, -8.076], [-2.096, 2.827, -8.056], [2.02, 2.855, -7.943], [-7.989, 9.882, -7.942], [-0.037, 4.156, -7.909], [-6.02, 7.095, -6.02], [-2.007, 7.095, -6.02], [-10.033, 7.095, -6.02], [-2.007, 1.419, -6.02], [-8.027, 5.676, -6.02], [-4.013, 5.676, -6.02], [0.0, 0.0, -6.02], [0.0, 5.676, -6.02], [-8.027, 4.257, -4.013], [-4.013, 4.257, -4.013], [-8.027, 9.932, -4.013], [0.0, 4.257, -4.013], [-6.02, 8.514, -4.013], [-6.02, 2.838, -4.013], [2.007, 2.838, -4.013], [-2.007, 2.838, -4.013], [-6.02, 7.095, -2.007], [-2.007, 7.095, -2.007], [-10.033, 7.095, -2.007], [-2.007, 1.419, -2.007], [-8.027, 5.676, -2.007], [-4.013, 5.676, -2.007], [0.0, 0.0, -2.007], [0.0, 5.676, -2.007], [-8.027, 4.257, 0.0], [-4.013, 4.257, 0.0], [-8.027, 9.932, 0.0], [0.0, 4.257, 0.0], [-6.02, 8.514, 0.0], [-6.02, 2.838, 0.0], [2.007, 2.838, 0.0], [-2.007, 2.838, 0.0], [-6.02, 7.095, 2.007], [-2.007, 7.095, 2.007], [-10.033, 7.095, 2.007], [-2.007, 1.419, 2.007], [-8.027, 5.676, 2.007], [-4.013, 5.676, 2.007], [0.0, 0.0, 2.007], [0.0, 5.676, 2.007], [-8.027, 4.257, 4.013], [-4.013, 4.257, 4.013], [-8.027, 9.932, 4.013], [0.0, 4.257, 4.013], [-6.02, 8.514, 4.013], [-6.02, 2.838, 4.013], [2.007, 2.838, 4.013], [-2.007, 2.838, 4.013], [-6.02, 7.095, 6.02], [-2.007, 7.095, 6.02], [-10.033, 7.095, 6.02], [-2.007, 1.419, 6.02], [-8.027, 5.676, 6.02], [-4.013, 5.676, 6.02], [0.0, 0.0, 6.02], [0.0, 5.676, 6.02], [-2.027, 2.962, 7.872], [0.045, 4.24, 7.957], [-6.052, 2.848, 8.026], [-8.006, 9.888, 8.078], [-4.057, 4.306, 8.079], [-8.056, 4.282, 8.089], [-10.014, 8.464, 8.092], [-5.999, 8.453, 8.107], [-1.938, 1.458, 9.712], [0.092, 5.717, 9.881], [-1.975, 7.058, 10.008], [0.019, 0.046, 10.062], [-6.062, 6.997, 10.165], [-8.121, 5.605, 10.187], [-3.987, 5.612, 10.215], [-10.044, 7.171, 10.228], [-1.619, 2.736, 11.731], [0.333, 4.278, 11.828], [-5.942, 2.849, 11.945], [-3.56, 4.208, 12.306], [3.269, 5.994, 12.494], [-6.179, 7.978, 12.428], [-8.146, 4.333, 12.621], [-10.209, 7.663, 12.987], [-1.042, 5.974, 13.56], [1.623, 4.801, 13.666], [-7.717, 6.813, 13.744], [-4.871, 2.973, 13.897], [-2.549, 1.856, 14.308], [-8.065, 9.359, 14.266], [-5.5, 5.609, 14.257], [-5.532, 8.386, 14.628], [-3.082, 4.72, 14.643], [-0.066, 0.617, 14.72], [-2.983, 7.643, 15.054], [-9.479, 5.494, 15.107], [-0.004, 3.458, 15.17], [2.16, 5.252, 16.356], [-7.201, 7.173, 16.369], [-4.494, 3.38, 16.434], [-7.181, 10.0, 16.658], [-1.788, 2.419, 16.726], [-4.513, 6.235, 16.649], [0.605, 1.265, 17.255], [-2.042, 5.148, 17.074], [-4.791, 8.888, 17.206], [-9.02, 5.849, 17.787], [0.327, 3.957, 17.792], [-2.364, 7.771, 17.77], [-9.004, 8.711, 18.143], [0.374, 6.806, 18.15], [-6.349, 4.945, 18.137], [-6.725, 10.329, 19.34], [-1.397, 2.802, 19.329], [-4.045, 6.53, 19.29], [-10.696, 7.502, 19.704], [-1.361, 5.593, 19.634], [-4.034, 9.402, 19.669], [1.088, 4.485, 20.24], [-1.609, 8.254, 20.234], [-8.289, 6.385, 20.256], [-8.563, 9.036, 20.761], [0.82, 7.154, 20.777], [-5.864, 5.249, 20.767], [-0.49, 0.608, 21.137], [-3.171, 4.364, 21.137], [-5.842, 8.08, 21.096], [-10.19, 7.831, 22.383], [-0.821, 5.868, 22.301], [-7.59, 4.102, 22.308]]}, "structure_relaxed_in_r2scan": {"lattice_angstrom": [[4.013, 5.676, 0.0], [-12.04, 5.676, 0.0], [4.421, -3.896, 38.866]], "species": ["Ni", "Ni", "Ni", "In", "In", "In", "Ni", "Ni", "Ni", "In", "In", "In", "In", "In", "In", "Ge", "Ge", "Ge", "Ge", "Ni", "Ge", "Ge", "Ge", "Ge", "Ge", "Ge", "Ge", "Ge", "Ge", "Ge", "Ge", "Ge", "Ge", "Ge", "Ge", "Ge", "Ge", "Ge", "Ge", "Ge", "Ge", "Ge", "Ge", "Ge", "Ge", "Ge", "Ge", "Ge", "Ge", "Ge", "Ge", "Ge", "Ge", "Ge", "Ge", "Ge", "Ge", "Ge", "Ge", "Ge", "Ge", "Ge", "Ge", "Ge", "Ge", "Ge", "Ge", "Ge", "Ge", "Ge", "Ge", "Ge", "Ge", "Ge", "Ge", "Ge", "Ge", "Ge", "Ge", "Ge", "Ge", "Ge", "Ge", "Ge", "Ge", "Ge", "Ge", "Ge", "Ge", "Ge", "Ge", "Ge", "Ge", "Ge", "Ge", "Ge", "Ge", "Ge", "Ge", "Ge", "Ge", "Ge", "Ge", "Ge", "Ge", "Ge", "Ge", "Ge", "Ge", "Ge", "Ge", "Ge", "Ge", "Ge", "Ge", "Ge", "Ge", "Ge", "In", "In", "In", "Ni", "Ni", "Ni", "In", "In", "In", "Ni", "Ni", "Ni", "In", "In", "In", "In", "In", "In", "Ni", "Ni", "Ni", "In", "In", "In", "Ni", "Ni", "Ni", "In", "In", "In", "In", "In", "In", "Ni", "Ni", "Ni", "In", "In", "In", "Ni", "Ni", "Ni", "In", "In", "In", "In", "In", "In"], "cartesian_positions_angstrom": [[-9.306, 7.029, -16.206], [-6.635, 3.257, -16.161], [0.04, 5.131, -16.087], [-4.205, 2.237, -15.708], [-6.842, 5.916, -15.672], [2.457, 3.948, -15.539], [-1.798, 0.99, -15.14], [-4.386, 4.877, -14.922], [-7.023, 8.483, -14.942], [-11.204, 5.582, -14.946], [-4.509, 7.51, -14.727], [-1.812, 3.733, -14.614], [-8.918, 7.056, -13.639], [-6.388, 3.71, -13.594], [0.208, 5.851, -13.561], [-1.075, 0.735, -12.98], [-3.8, 4.5, -12.552], [-6.363, 8.816, -12.542], [-8.447, 4.728, -12.3], [-2.258, 2.564, -12.154], [-0.749, 7.894, -12.062], [1.867, 2.866, -11.844], [-0.353, 3.895, -11.786], [-8.29, 10.123, -11.706], [-6.074, 7.248, -10.377], [-4.006, 5.787, -10.345], [-2.096, 1.394, -10.092], [-8.013, 5.697, -10.08], [-1.886, 7.071, -10.028], [-10.019, 7.1, -9.884], [-0.037, 5.494, -9.879], [-0.03, 0.101, -9.738], [-4.024, 4.379, -8.163], [-5.986, 8.463, -8.138], [-5.985, 2.87, -8.049], [-8.009, 4.264, -8.065], [-2.104, 2.83, -8.056], [2.025, 2.849, -7.945], [-7.99, 9.881, -7.922], [-0.03, 4.137, -7.904], [-6.02, 7.095, -6.02], [-2.007, 7.095, -6.02], [-10.033, 7.095, -6.02], [-2.007, 1.419, -6.02], [-8.027, 5.676, -6.02], [-4.013, 5.676, -6.02], [0.0, 0.0, -6.02], [0.0, 5.676, -6.02], [-8.027, 4.257, -4.013], [-4.013, 4.257, -4.013], [-8.027, 9.932, -4.013], [0.0, 4.257, -4.013], [-6.02, 8.514, -4.013], [-6.02, 2.838, -4.013], [2.007, 2.838, -4.013], [-2.007, 2.838, -4.013], [-6.02, 7.095, -2.007], [-2.007, 7.095, -2.007], [-10.033, 7.095, -2.007], [-2.007, 1.419, -2.007], [-8.027, 5.676, -2.007], [-4.013, 5.676, -2.007], [0.0, 0.0, -2.007], [0.0, 5.676, -2.007], [-8.027, 4.257, 0.0], [-4.013, 4.257, 0.0], [-8.027, 9.932, 0.0], [0.0, 4.257, 0.0], [-6.02, 8.514, 0.0], [-6.02, 2.838, 0.0], [2.007, 2.838, 0.0], [-2.007, 2.838, 0.0], [-6.02, 7.095, 2.007], [-2.007, 7.095, 2.007], [-10.033, 7.095, 2.007], [-2.007, 1.419, 2.007], [-8.027, 5.676, 2.007], [-4.013, 5.676, 2.007], [0.0, 0.0, 2.007], [0.0, 5.676, 2.007], [-8.027, 4.257, 4.013], [-4.013, 4.257, 4.013], [-8.027, 9.932, 4.013], [0.0, 4.257, 4.013], [-6.02, 8.514, 4.013], [-6.02, 2.838, 4.013], [2.007, 2.838, 4.013], [-2.007, 2.838, 4.013], [-6.02, 7.095, 6.02], [-2.007, 7.095, 6.02], [-10.033, 7.095, 6.02], [-2.007, 1.419, 6.02], [-8.027, 5.676, 6.02], [-4.013, 5.676, 6.02], [0.0, 0.0, 6.02], [0.0, 5.676, 6.02], [-2.023, 2.974, 7.855], [0.046, 4.256, 7.962], [-6.051, 2.841, 8.02], [-8.009, 9.888, 8.076], [-4.06, 4.294, 8.06], [-8.055, 4.273, 8.075], [-10.02, 8.475, 8.08], [-6.003, 8.456, 8.085], [-1.952, 1.484, 9.694], [0.086, 5.738, 9.883], [-1.998, 7.052, 10.009], [-0.002, 0.077, 10.029], [-6.05, 6.988, 10.129], [-8.129, 5.611, 10.162], [-3.981, 5.581, 10.195], [-10.056, 7.185, 10.209], [-1.572, 2.772, 11.693], [0.395, 4.265, 11.788], [-5.982, 2.865, 11.944], [-3.5, 4.202, 12.318], [3.264, 6.019, 12.486], [-6.178, 7.914, 12.422], [-8.158, 4.378, 12.624], [-10.183, 7.657, 12.977], [-1.018, 5.958, 13.566], [1.628, 4.811, 13.674], [-7.72, 6.835, 13.755], [-4.84, 2.982, 13.852], [-2.538, 1.858, 14.31], [-8.05, 9.361, 14.285], [-5.503, 5.633, 14.273], [-5.504, 8.442, 14.588], [-3.085, 4.737, 14.637], [-0.069, 0.618, 14.723], [-2.968, 7.63, 15.049], [-9.47, 5.52, 15.136], [0.029, 3.44, 15.177], [2.154, 5.234, 16.345], [-7.194, 7.188, 16.369], [-4.518, 3.39, 16.404], [-7.169, 10.006, 16.675], [-1.768, 2.428, 16.709], [-4.515, 6.237, 16.655], [0.604, 1.251, 17.27], [-2.05, 5.143, 17.068], [-4.782, 8.884, 17.198], [-9.014, 5.839, 17.803], [0.339, 3.946, 17.807], [-2.357, 7.783, 17.769], [-8.996, 8.71, 18.149], [0.374, 6.807, 18.129], [-6.345, 4.958, 18.151], [-6.731, 10.315, 19.363], [-1.419, 2.811, 19.331], [-4.043, 6.541, 19.297], [-10.708, 7.501, 19.699], [-1.383, 5.611, 19.609], [-4.047, 9.414, 19.66], [1.079, 4.481, 20.244], [-1.616, 8.26, 20.24], [-8.3, 6.384, 20.27], [-8.596, 9.022, 20.777], [0.805, 7.123, 20.756], [-5.87, 5.256, 20.792], [-0.498, 0.601, 21.156], [-3.18, 4.37, 21.167], [-5.852, 8.061, 21.121], [-10.215, 7.804, 22.387], [-0.84, 5.869, 22.305], [-7.614, 4.093, 22.306]]}}, {"contact_face": "(0001)", "contact_strains_percent": [5.7, 3.5], "area_angstrom2": 91.1, "formula": "Ge104In45Ni25", "electron_barrier_eV": 0.72, "hole_barrier_eV": -0.07, "interface_energy_J_per_m2": 0.78, "k_mesh": [4, 2, 1], "largest_force_eV_per_angstrom": 0.034, "relaxation_settled": true, "thickest_mixed_layer_angstrom": 1.0, "contact_atoms": 70, "contact_atoms_over_3.6_angstrom_from_the_semiconductors": 50, "structure_from_the_learned_potential": {"lattice_angstrom": [[-8.027, 0.0, 0.0], [-4.013, -11.351, 0.0], [3.793, 3.021, 41.595]], "species": ["Ni", "Ni", "Ni", "Ni", "Ni", "In", "In", "In", "In", "In", "In", "In", "In", "In", "In", "Ge", "Ge", "Ge", "Ge", "Ge", "Ge", "Ge", "Ge", "Ge", "Ge", "Ge", "Ge", "Ge", "Ge", "Ge", "Ge", "Ge", "Ge", "Ge", "Ge", "Ge", "Ge", "Ge", "Ge", "Ge", "Ge", "Ge", "Ge", "Ge", "Ge", "Ge", "Ge", "Ge", "Ge", "Ge", "Ge", "Ge", "Ge", "Ge", "Ge", "Ge", "Ge", "Ge", "Ge", "Ge", "Ge", "Ge", "Ge", "Ge", "Ge", "Ge", "Ge", "Ge", "Ge", "Ge", "Ge", "Ge", "Ge", "Ge", "Ge", "Ge", "Ge", "Ge", "Ge", "Ge", "Ge", "Ge", "Ge", "Ge", "Ge", "Ge", "Ge", "Ge", "Ge", "Ge", "Ge", "Ge", "Ge", "Ge", "Ge", "Ge", "Ge", "Ge", "Ge", "Ge", "Ge", "Ge", "Ge", "Ge", "Ge", "Ge", "Ge", "Ge", "Ge", "Ge", "Ge", "Ge", "Ge", "Ge", "Ge", "Ge", "Ge", "Ge", "In", "In", "In", "Ge", "In", "In", "Ni", "Ni", "Ni", "Ni", "Ni", "In", "In", "In", "In", "In", "In", "In", "In", "In", "In", "Ni", "Ni", "Ni", "Ni", "Ni", "In", "In", "In", "In", "In", "Ni", "Ni", "Ni", "Ni", "Ni", "In", "In", "In", "In", "In", "In", "In", "In", "In", "In", "Ni", "Ni", "Ni", "Ni", "Ni", "In", "In", "In", "In", "In"], "cartesian_positions_angstrom": [[-4.908, -8.57, -17.216], [-8.794, -10.974, -17.243], [-4.843, -4.083, -17.214], [-8.781, -6.372, -17.175], [-0.747, -1.752, -17.104], [-6.319, -10.966, -16.21], [-6.072, -1.882, -16.217], [-10.042, -8.497, -16.112], [-6.095, -6.403, -16.092], [-2.194, -3.845, -16.064], [-5.048, -8.907, -14.633], [-8.641, -6.152, -14.575], [-8.237, -0.782, -14.58], [-5.24, -4.144, -14.493], [-4.547, -0.091, -14.446], [-10.539, -9.774, -13.881], [-2.805, -4.848, -13.498], [-5.857, -8.28, -12.182], [-7.993, -7.063, -12.141], [-6.031, -2.988, -12.14], [-8.126, -1.686, -12.134], [-4.099, -1.424, -12.128], [-2.187, -2.998, -11.969], [-3.818, -6.787, -11.979], [-10.028, -8.446, -11.905], [-5.967, -9.874, -10.216], [-0.028, -0.083, -10.182], [-8.004, -11.319, -10.136], [-8.042, -5.673, -10.077], [-10.062, -9.982, -10.025], [-6.029, -4.258, -10.032], [-2.019, -4.239, -9.887], [-4.01, -5.621, -9.873], [-6.026, -8.567, -8.084], [-4.001, -1.37, -8.072], [-8.02, -1.374, -8.06], [-8.025, -7.106, -8.059], [-6.02, -2.811, -8.042], [-10.038, -8.543, -8.029], [-4.028, -7.144, -7.983], [-1.989, -2.778, -7.963], [-10.033, -9.932, -6.02], [-6.02, -9.932, -6.02], [-6.02, -4.257, -6.02], [-2.007, -4.257, -6.02], [-8.027, -5.676, -6.02], [-4.013, -5.676, -6.02], [-8.027, -11.351, -6.02], [-4.013, -11.351, -6.02], [-8.027, -7.095, -4.013], [-4.013, -7.095, -4.013], [-4.013, -1.419, -4.013], [-8.027, -1.419, -4.013], [-6.02, -2.838, -4.013], [-2.007, -2.838, -4.013], [-6.02, -8.514, -4.013], [-10.033, -8.514, -4.013], [-6.02, -4.257, -2.007], [-2.007, -4.257, -2.007], [-6.02, -9.932, -2.007], [-10.033, -9.932, -2.007], [-8.027, -11.351, -2.007], [-4.013, -11.351, -2.007], [-4.013, -5.676, -2.007], [-8.027, -5.676, -2.007], [-4.013, -1.419, 0.0], [-8.027, -1.419, 0.0], [-4.013, -7.095, 0.0], [-8.027, -7.095, 0.0], [-6.02, -8.514, 0.0], [-10.033, -8.514, 0.0], [-2.007, -2.838, 0.0], [-6.02, -2.838, 0.0], [-6.02, -9.932, 2.007], [-10.033, -9.932, 2.007], [-2.007, -4.257, 2.007], [-6.02, -4.257, 2.007], [-4.013, -5.676, 2.007], [-8.027, -5.676, 2.007], [-4.013, -11.351, 2.007], [-8.027, -11.351, 2.007], [-4.013, -7.095, 4.013], [-8.027, -7.095, 4.013], [-8.027, -1.419, 4.013], [-4.013, -1.419, 4.013], [-2.007, -2.838, 4.013], [-6.02, -2.838, 4.013], [-10.033, -8.514, 4.013], [-6.02, -8.514, 4.013], [-2.007, -4.257, 6.02], [-6.02, -4.257, 6.02], [-10.033, -9.932, 6.02], [-6.02, -9.932, 6.02], [-4.013, -11.351, 6.02], [-8.027, -11.351, 6.02], [-8.027, -5.676, 6.02], [-4.013, -5.676, 6.02], [-8.048, -1.472, 8.002], [-10.027, -8.5, 8.006], [-6.02, -8.507, 8.016], [-2.064, -2.861, 8.036], [-5.992, -2.84, 8.044], [-4.031, -7.092, 8.024], [-8.028, -7.08, 8.046], [-3.984, -1.347, 8.123], [-12.018, -11.295, 9.905], [-9.9, -10.028, 9.909], [-2.184, -4.311, 10.028], [-8.149, -5.644, 10.062], [-6.066, -4.285, 10.055], [-5.866, -9.712, 10.143], [-4.164, -5.872, 10.17], [-7.852, -11.32, 10.248], [-4.625, -8.004, 11.76], [-5.892, -2.653, 11.897], [-10.148, -8.779, 11.962], [-7.958, -1.249, 11.968], [-8.859, -6.639, 12.214], [-2.23, -3.136, 12.395], [-3.918, -0.668, 12.922], [-3.972, -5.594, 13.641], [-7.42, -8.234, 13.406], [-3.78, -10.214, 13.714], [-7.536, -3.548, 13.922], [-4.822, -3.1, 13.921], [-1.052, -1.186, 14.0], [-9.082, -9.856, 14.004], [-5.209, -7.922, 14.055], [-9.336, -5.381, 14.11], [-6.495, -10.349, 15.071], [-6.171, -0.992, 15.105], [-10.336, -7.75, 15.095], [-6.677, -6.04, 15.228], [-2.514, -3.171, 15.302], [-9.056, -10.05, 16.665], [-4.961, -8.048, 16.648], [-9.202, -5.507, 16.717], [-5.184, -3.443, 16.588], [-0.911, -1.071, 16.636], [-6.385, -10.172, 17.727], [-10.403, -7.877, 17.785], [-6.409, -5.58, 17.791], [-2.355, -3.326, 17.87], [-6.366, -1.07, 17.778], [-3.722, -1.083, 18.435], [-3.698, -10.166, 18.531], [-7.719, -7.856, 18.476], [-3.758, -5.616, 18.507], [-7.738, -3.324, 18.558], [-9.065, -10.15, 19.219], [-5.069, -7.878, 19.189], [-9.072, -5.6, 19.244], [-5.076, -3.332, 19.179], [-1.049, -1.06, 19.193], [-6.408, -10.175, 20.274], [-10.393, -7.873, 20.314], [-6.404, -5.611, 20.341], [-2.434, -3.35, 20.37], [-6.367, -1.036, 20.345], [-9.003, -10.122, 21.865], [-5.061, -7.893, 21.795], [-9.037, -5.596, 21.836], [-5.081, -3.327, 21.837], [-1.042, -1.101, 21.814], [-6.382, -10.146, 22.849], [-10.346, -7.884, 22.87], [-6.366, -5.622, 22.956], [-2.382, -3.329, 22.942], [-6.381, -1.096, 22.973], [-3.719, -1.068, 23.676], [-3.693, -10.162, 23.519], [-7.699, -7.836, 23.675], [-3.703, -5.624, 23.594], [-7.707, -3.32, 23.72]]}, "structure_relaxed_in_r2scan": {"lattice_angstrom": [[-8.027, 0.0, 0.0], [-4.013, -11.351, 0.0], [3.813, 3.026, 41.611]], "species": ["Ni", "Ni", "Ni", "Ni", "Ni", "In", "In", "In", "In", "In", "In", "In", "In", "In", "In", "Ge", "Ge", "Ge", "Ge", "Ge", "Ge", "Ge", "Ge", "Ge", "Ge", "Ge", "Ge", "Ge", "Ge", "Ge", "Ge", "Ge", "Ge", "Ge", "Ge", "Ge", "Ge", "Ge", "Ge", "Ge", "Ge", "Ge", "Ge", "Ge", "Ge", "Ge", "Ge", "Ge", "Ge", "Ge", "Ge", "Ge", "Ge", "Ge", "Ge", "Ge", "Ge", "Ge", "Ge", "Ge", "Ge", "Ge", "Ge", "Ge", "Ge", "Ge", "Ge", "Ge", "Ge", "Ge", "Ge", "Ge", "Ge", "Ge", "Ge", "Ge", "Ge", "Ge", "Ge", "Ge", "Ge", "Ge", "Ge", "Ge", "Ge", "Ge", "Ge", "Ge", "Ge", "Ge", "Ge", "Ge", "Ge", "Ge", "Ge", "Ge", "Ge", "Ge", "Ge", "Ge", "Ge", "Ge", "Ge", "Ge", "Ge", "Ge", "Ge", "Ge", "Ge", "Ge", "Ge", "Ge", "Ge", "Ge", "Ge", "Ge", "Ge", "Ge", "In", "In", "In", "Ge", "In", "In", "Ni", "Ni", "Ni", "Ni", "Ni", "In", "In", "In", "In", "In", "In", "In", "In", "In", "In", "Ni", "Ni", "Ni", "Ni", "Ni", "In", "In", "In", "In", "In", "Ni", "Ni", "Ni", "Ni", "Ni", "In", "In", "In", "In", "In", "In", "In", "In", "In", "In", "Ni", "Ni", "Ni", "Ni", "Ni", "In", "In", "In", "In", "In"], "cartesian_positions_angstrom": [[-4.927, -8.555, -17.226], [-8.8, -10.989, -17.251], [-4.827, -4.115, -17.211], [-8.771, -6.394, -17.166], [-0.739, -1.767, -17.084], [-6.314, -10.979, -16.2], [-6.097, -1.924, -16.211], [-10.044, -8.514, -16.114], [-6.108, -6.398, -16.089], [-2.161, -3.889, -16.054], [-5.05, -8.926, -14.627], [-8.657, -6.184, -14.553], [-8.247, -0.777, -14.554], [-5.27, -4.145, -14.463], [-4.555, -0.15, -14.441], [-10.543, -9.798, -13.894], [-2.838, -4.843, -13.493], [-5.84, -8.265, -12.183], [-7.997, -7.078, -12.112], [-6.028, -2.974, -12.119], [-8.126, -1.684, -12.108], [-4.09, -1.428, -12.109], [-2.184, -2.999, -11.964], [-3.797, -6.797, -11.949], [-10.025, -8.461, -11.907], [-5.956, -9.861, -10.198], [-0.033, -0.081, -10.165], [-7.995, -11.308, -10.136], [-8.05, -5.666, -10.064], [-10.067, -9.989, -10.018], [-6.027, -4.26, -10.027], [-2.02, -4.227, -9.878], [-4.002, -5.613, -9.863], [-6.027, -8.554, -8.077], [-3.994, -1.369, -8.072], [-8.018, -1.376, -8.05], [-8.028, -7.111, -8.058], [-6.019, -2.805, -8.043], [-10.04, -8.544, -8.026], [-4.026, -7.145, -7.98], [-1.984, -2.776, -7.958], [-10.033, -9.932, -6.02], [-6.02, -9.932, -6.02], [-6.02, -4.257, -6.02], [-2.007, -4.257, -6.02], [-8.027, -5.676, -6.02], [-4.013, -5.676, -6.02], [-8.027, -11.351, -6.02], [-4.013, -11.351, -6.02], [-8.027, -7.095, -4.013], [-4.013, -7.095, -4.013], [-4.013, -1.419, -4.013], [-8.027, -1.419, -4.013], [-6.02, -2.838, -4.013], [-2.007, -2.838, -4.013], [-6.02, -8.514, -4.013], [-10.033, -8.514, -4.013], [-6.02, -4.257, -2.007], [-2.007, -4.257, -2.007], [-6.02, -9.932, -2.007], [-10.033, -9.932, -2.007], [-8.027, -11.351, -2.007], [-4.013, -11.351, -2.007], [-4.013, -5.676, -2.007], [-8.027, -5.676, -2.007], [-4.013, -1.419, 0.0], [-8.027, -1.419, 0.0], [-4.013, -7.095, 0.0], [-8.027, -7.095, 0.0], [-6.02, -8.514, 0.0], [-10.033, -8.514, 0.0], [-2.007, -2.838, 0.0], [-6.02, -2.838, 0.0], [-6.02, -9.932, 2.007], [-10.033, -9.932, 2.007], [-2.007, -4.257, 2.007], [-6.02, -4.257, 2.007], [-4.013, -5.676, 2.007], [-8.027, -5.676, 2.007], [-4.013, -11.351, 2.007], [-8.027, -11.351, 2.007], [-4.013, -7.095, 4.013], [-8.027, -7.095, 4.013], [-8.027, -1.419, 4.013], [-4.013, -1.419, 4.013], [-2.007, -2.838, 4.013], [-6.02, -2.838, 4.013], [-10.033, -8.514, 4.013], [-6.02, -8.514, 4.013], [-2.007, -4.257, 6.02], [-6.02, -4.257, 6.02], [-10.033, -9.932, 6.02], [-6.02, -9.932, 6.02], [-4.013, -11.351, 6.02], [-8.027, -11.351, 6.02], [-8.027, -5.676, 6.02], [-4.013, -5.676, 6.02], [-8.044, -1.488, 7.995], [-10.019, -8.508, 8.007], [-6.015, -8.5, 8.006], [-2.068, -2.864, 8.025], [-5.982, -2.84, 8.043], [-4.021, -7.1, 8.012], [-8.021, -7.074, 8.046], [-3.975, -1.352, 8.102], [-12.017, -11.309, 9.891], [-9.893, -10.046, 9.909], [-2.174, -4.321, 10.009], [-8.129, -5.627, 10.062], [-6.033, -4.272, 10.056], [-5.844, -9.7, 10.131], [-4.152, -5.895, 10.162], [-7.828, -11.324, 10.216], [-4.623, -7.996, 11.763], [-5.834, -2.623, 11.901], [-10.118, -8.774, 11.954], [-7.932, -1.24, 11.974], [-8.839, -6.636, 12.212], [-2.253, -3.168, 12.387], [-3.872, -0.638, 12.899], [-3.962, -5.599, 13.62], [-7.41, -8.266, 13.386], [-3.768, -10.202, 13.7], [-7.565, -3.515, 13.904], [-4.857, -3.114, 13.955], [-1.111, -1.201, 13.962], [-9.109, -9.875, 14.009], [-5.203, -7.917, 14.066], [-9.331, -5.377, 14.101], [-6.5, -10.338, 15.082], [-6.147, -0.983, 15.112], [-10.356, -7.736, 15.087], [-6.654, -5.991, 15.204], [-2.541, -3.151, 15.311], [-9.068, -10.023, 16.654], [-4.971, -8.03, 16.643], [-9.198, -5.521, 16.7], [-5.199, -3.441, 16.602], [-0.892, -1.078, 16.614], [-6.399, -10.172, 17.736], [-10.424, -7.88, 17.804], [-6.436, -5.574, 17.796], [-2.35, -3.322, 17.888], [-6.383, -1.06, 17.798], [-3.722, -1.088, 18.427], [-3.7, -10.162, 18.535], [-7.72, -7.847, 18.478], [-3.759, -5.617, 18.51], [-7.739, -3.323, 18.56], [-9.06, -10.167, 19.202], [-5.067, -7.892, 19.188], [-9.071, -5.603, 19.232], [-5.072, -3.341, 19.189], [-1.035, -1.051, 19.181], [-6.426, -10.169, 20.288], [-10.383, -7.88, 20.333], [-6.407, -5.61, 20.356], [-2.431, -3.344, 20.383], [-6.37, -1.05, 20.365], [-9.01, -10.127, 21.878], [-5.045, -7.905, 21.797], [-9.045, -5.593, 21.839], [-5.058, -3.338, 21.856], [-1.056, -1.082, 21.821], [-6.415, -10.132, 22.875], [-10.349, -7.915, 22.894], [-6.362, -5.624, 22.975], [-2.394, -3.335, 22.951], [-6.404, -1.098, 22.996], [-3.708, -1.083, 23.676], [-3.698, -10.171, 23.56], [-7.698, -7.83, 23.688], [-3.692, -5.643, 23.614], [-7.702, -3.331, 23.722]]}}], "notes_on_the_results": {"notes": ["at hole barriers under 0.02 eV the Fermi level is inside r²SCAN's own valence band, whose holes may hold the barrier up", "in 1 of its 3 cells the two crystals have mixed, so the interface isn't abrupt: the barrier there is that of the mixed layer found, and not of the contact's own crystal and face, and the interface energy includes the heat of that reaction, as far as this thin cell and short search let it go", "the search could add or remove atoms at the chemical potentials given, as if from a reservoir, and the interface energy includes what that gained; had the two crystals been their only source, with pure elements left over, the same cells would give 0.88 J/m², or less if those elements reacted in turn"]}, "run_times": ["structure search with the learned potential PET-MAD, 4 runs (166 to 179 atoms): 544 to 1,016 s each on 16 vCPUs (AMD EPYC, Intel Xeon).", "r²SCAN relaxation in our DFT code, 2 runs (174 to 179 atoms): 295 to 298 s each on 60 vCPUs (AMD EPYC).", "r²SCAN single point in our DFT code (179 atoms): 1,036 s on 60 vCPUs (AMD EPYC).", "r²SCAN relaxation in our DFT code (166 atoms): 282 s on 16 vCPUs (Intel Xeon).", "r²SCAN single point in our DFT code, 2 runs (166 to 174 atoms): 158 to 183 s each on 60 vCPUs (AMD EPYC)."]}